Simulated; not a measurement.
{"formula": "Mn3Pd5", "space_group": "Cmmm", "property": "shifts of the vibrations at Γ with pressure", "method": {"name": "harmonic modes at Γ, from force constants by displacements in r²SCAN, in cells with 2% less and more volume, with the shape and atoms relaxed, in the same magnetic order", "program": "The DFT code, with our own scripts for the modes and their slopes", "known_error": "In our only test on a metal, Sb, the slope was nearly twice the measured one, while in 14 insulators without moments, half of 62 measured slopes, all under 10 cm⁻¹ per GPa, were met within 0.4."}, "notes": ["A Grüneisen parameter is −d ln ν/d ln V, and a slope is that times the frequency over the bulk modulus, both at zero pressure and 0 K.", "In our tests, two codes' Grüneisen parameters differed by up to 0.15 for lines above 170 cm⁻¹, and mostly by up to 0.4 for those from 90 to 150, and none under 90 was compared. For a line near 90 cm⁻¹ that pressure softens fast, they were −5.9 and −4.4.", "The k-points can move a metal's low modes far: in our tests a denser mesh raised one by half in one metal, and made a large imaginary one real in another.", "The remaining notes are on the crystal's structure and ground state.", "r²SCAN can give a metal moments that are too large, or that the real one lacks, and can choose the wrong order.", "r²SCAN's large moments on Mn made several metals' volumes over 5% too large in our tests."], "caution": "Some of these results are doubtful; see the notes after them.", "structure": {"cell": {"a": 7.447, "b": 7.966, "c": 4.001}, "sites": [["Mn", "2a", 0, 0, 0], ["Mn", "4j", 0, 0.2669, 0.5], ["Pd", "2b", 0.5, 0, 0], ["Pd", "4e", 0.25, 0.25, 0], ["Pd", "4h", 0.2323, 0, 0.5]], "relaxed_in": "r²SCAN", "starting_structure": "a calculated one from the Materials Project"}, "values": {"highest_mode_slope_cm-1_per_GPa": 3.1, "highest_mode_gruneisen_parameter": 2.08, "least_gruneisen_parameter_of_modes_from_50_cm-1": 1.6, "modes": [{"frequency_cm-1": 76, "symmetry": "B2u", "allowed_in": "infrared", "gruneisen_parameter": 1.6, "slope_cm-1_per_GPa": 0.8, "kinetic_energy_and_motion": "Pd 87%"}, {"frequency_cm-1": 105, "symmetry": "Ag", "allowed_in": "Raman", "gruneisen_parameter": 1.6, "slope_cm-1_per_GPa": 1.1, "kinetic_energy_and_motion": "Pd 72%, Mn 28%"}, {"frequency_cm-1": 108, "symmetry": "B3u", "allowed_in": "infrared", "gruneisen_parameter": 2.3, "slope_cm-1_per_GPa": 1.7, "kinetic_energy_and_motion": "Pd 88%"}, {"frequency_cm-1": 110, "symmetry": "B1g", "allowed_in": "Raman", "gruneisen_parameter": 2.1, "slope_cm-1_per_GPa": 1.6, "kinetic_energy_and_motion": "Pd 74%, Mn 26%"}, {"frequency_cm-1": 133, "symmetry": "B3u", "allowed_in": "infrared", "gruneisen_parameter": 2.1, "slope_cm-1_per_GPa": 1.9, "kinetic_energy_and_motion": "Pd 100%"}, {"frequency_cm-1": 134, "symmetry": "B1u", "allowed_in": "infrared", "gruneisen_parameter": 2.2, "slope_cm-1_per_GPa": 2.0, "kinetic_energy_and_motion": "Pd 99%"}, {"frequency_cm-1": 136, "symmetry": "Au", "allowed_in": "neither Raman nor infrared", "gruneisen_parameter": 2.6, "slope_cm-1_per_GPa": 2.4, "kinetic_energy_and_motion": "Pd 100%"}, {"frequency_cm-1": 138, "symmetry": "B2u", "allowed_in": "infrared", "gruneisen_parameter": 2.2, "slope_cm-1_per_GPa": 2.0, "kinetic_energy_and_motion": "Pd 68%, Mn 32%"}, {"frequency_cm-1": 141, "symmetry": "B1u", "allowed_in": "infrared", "gruneisen_parameter": 2.4, "slope_cm-1_per_GPa": 2.2, "kinetic_energy_and_motion": "Pd 58%, Mn 42%"}, {"frequency_cm-1": 149, "symmetry": "B2g", "allowed_in": "Raman", "gruneisen_parameter": 2.5, "slope_cm-1_per_GPa": 2.5, "kinetic_energy_and_motion": "Pd 100%"}, {"frequency_cm-1": 162, "symmetry": "B2u", "allowed_in": "infrared", "gruneisen_parameter": 2.1, "slope_cm-1_per_GPa": 2.3, "kinetic_energy_and_motion": "Mn 66%, Pd 34%"}, {"frequency_cm-1": 170, "symmetry": "B3u", "allowed_in": "infrared", "gruneisen_parameter": 2.27, "slope_cm-1_per_GPa": 2.6, "kinetic_energy_and_motion": "Mn 72%, Pd 28%"}, {"frequency_cm-1": 182, "symmetry": "B3g", "allowed_in": "Raman", "gruneisen_parameter": 1.91, "slope_cm-1_per_GPa": 2.3, "kinetic_energy_and_motion": "Mn 100%"}, {"frequency_cm-1": 182, "symmetry": "B1u", "allowed_in": "infrared", "gruneisen_parameter": 2.02, "slope_cm-1_per_GPa": 2.5, "kinetic_energy_and_motion": "Mn 73%, Pd 27%"}, {"frequency_cm-1": 191, "symmetry": "B2u", "allowed_in": "infrared", "gruneisen_parameter": 2.29, "slope_cm-1_per_GPa": 2.9, "kinetic_energy_and_motion": "Pd 64%, Mn 36%"}, {"frequency_cm-1": 194, "symmetry": "Ag", "allowed_in": "Raman", "gruneisen_parameter": 2.3, "slope_cm-1_per_GPa": 3.0, "kinetic_energy_and_motion": "Mn 72%, Pd 28%"}, {"frequency_cm-1": 200, "symmetry": "B1g", "allowed_in": "Raman", "gruneisen_parameter": 2.44, "slope_cm-1_per_GPa": 3.3, "kinetic_energy_and_motion": "Mn 74%, Pd 26%"}, {"frequency_cm-1": 213, "symmetry": "B3u", "allowed_in": "infrared", "gruneisen_parameter": 2.27, "slope_cm-1_per_GPa": 3.2, "kinetic_energy_and_motion": "Pd 71%, Mn 29%"}, {"frequency_cm-1": 215, "symmetry": "B3u", "allowed_in": "infrared", "gruneisen_parameter": 2.33, "slope_cm-1_per_GPa": 3.4, "kinetic_energy_and_motion": "Mn 64%, Pd 36%"}, {"frequency_cm-1": 218, "symmetry": "B2u", "allowed_in": "infrared", "gruneisen_parameter": 2.28, "slope_cm-1_per_GPa": 3.3, "kinetic_energy_and_motion": "Pd 71%, Mn 29%"}, {"frequency_cm-1": 225, "symmetry": "B1u", "allowed_in": "infrared", "gruneisen_parameter": 2.08, "slope_cm-1_per_GPa": 3.1, "kinetic_energy_and_motion": "Mn 60%, Pd 40%"}], "bulk_modulus_GPa": 149, "percent_change_of_axes_for_1_percent_of_volume": {"a": 0.24, "b": 0.37, "c": 0.39}}, "ground_state": {"method": "r²SCAN", "program": "dft", "energy_above_hull_meV_per_atom": 2, "magnetic_order": "ferrimagnetic"}, "notes_on_the_results": {"notes": ["If it's really a metal, free electrons largely hide the infrared lines.", "A separate calculation of its harmonic spectrum, by frozen waves, found no imaginary mode at its own wavevectors."]}, "run_times": {"this_property": ["r²SCAN relaxation in a fixed cell, 6 runs (8 atoms, 800 k-points, spin-polarised): from 19 s (2 steps) to 40 s (1 step) on 16 vCPUs (AMD EPYC), summing to 2.6 min.", "r²SCAN finite-difference Γ-point phonons with their ground state, 3 runs (8 atoms, 800 k-points, spin-polarised): 8.2 to 9.2 min each on 16 vCPUs (AMD EPYC), summing to 26 min.", "Together these used 7.6 vCPU-hours."]}}